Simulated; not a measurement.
{"formula": "Y3IrAg", "space_group": "Fmmm", "property": "plasma frequency and Fermi velocity", "method": {"name": "r²SCAN", "program": "The DFT code and BoltzTraP2 26.3.1", "known_error": "In our tests on 28 metals, its plasma frequencies missed the measured ones by 13% in the median and were mostly too high, most of all in the magnets Fe and FeSn, at 1.7 and 2.6 times the measured."}, "notes": ["BoltzTraP2 interpolated the bands from 5208 irreducible k-points. The sums over the Fermi surface are at 300 K, without spin–orbit coupling. The plasma frequency is Drude's, unscreened. All electrons are taken to have one mean free path λ, which isn't calculated. Correlations that make electrons heavier are left out."], "values": {"plasma_frequency_eV": 2.5, "rms_fermi_velocity_1e5_m_per_s": 3.05, "resistivity_times_mean_free_path_1e-16_ohm_m2": 26.2, "lowest_plasma_frequency_eV": 2.27, "highest_plasma_frequency_eV": 2.66, "resistivity_times_mean_free_path_along_best_axis_1e-16_ohm_m2": 23.8, "resistivity_times_mean_free_path_along_worst_axis_1e-16_ohm_m2": 31.5}, "structure": {"cell": {"a": 6.367, "b": 9.654, "c": 15.931}, "sites": [["Y", "8i", 0, 0, 0.1979], ["Y", "16m", 0, 0.1876, 0.3946], ["Ir", "8f", 0.25, 0.25, 0.25], ["Ag", "8g", 0.2079, 0, 0]], "relaxed_in": "r²SCAN", "starting_structure": "a calculated one from the Alexandria database"}, "ground_state": {"method": "r²SCAN", "program": "dft", "energy_above_hull_meV_per_atom": 59, "magnetic_order": "none"}, "notes_on_the_results": {"notes": ["The plasma frequency is 2.66 eV along c, 2.56 along a and 2.27 along b, with a root mean square of 2.50. On their own k-mesh, these sums have 0.63 states per eV and atom at the Fermi level.", "The resistivity times λ is 23.8 × 10⁻¹⁶ Ω m² along c, 24.6 along a and 31.5 along b, with a harmonic mean of 26.2.", "The remaining notes are on the crystal's structure and ground state.", "The crystal's relaxation began in space group C2/m with 10 atoms in the primitive cell, and ended within 0.03 Å of the higher symmetry of space group Fmmm."]}, "run_times": {"this_property": ["r²SCAN single point with band energies, 13 runs (10 atoms, 192 k-points): from 9 s (bands at 102 k-points) to 42 s (bands at 1,302 k-points) on 16 vCPUs (AMD EPYC), summing to 6.0 min.", "BoltzTraP2, band interpolation and Boltzmann transport, 4 runs (10 atoms, 6 bands): from 4 s (102 irreducible k-points) to 15 s (1,762 irreducible k-points) on 4 vCPUs (AMD EPYC), summing to 27 s.", "BoltzTraP2, band interpolation and Boltzmann transport (10 atoms, 6 bands, 5,208 irreducible k-points): 3.2 min on 32 vCPUs (AMD EPYC).", "Together these used 3.4 vCPU-hours."]}}